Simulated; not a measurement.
{"formula": "Y2RuCu", "space_group": "Fm-3m", "property": "Mössbauer parameters", "of": {"nucleus": "99Ru"}, "method": {"name": "r²SCAN", "program": "dft", "known_error": "In our tests its isomer shifts missed 11 measured ones by 0.06 mm/s on average, of a range of 1.9."}, "notes": ["The parameters are for atoms at rest. Velocities are for the γ ray of 89.4 keV.", "The isomer shift is against Ru metal, from the density at the nucleus by a straight line that is fitted to the measured shifts of 11 sites. Four of those are complex ions, which we calculated in salts of our own choice."], "structure": {"cell": {"a": 6.846}, "sites": [["Y", "8c", 0.25, 0.25, 0.25], ["Ru", "4a", 0, 0, 0], ["Cu", "4b", 0.5, 0.5, 0.5]], "relaxed_in": "r²SCAN", "starting_structure": "a calculated one from the Open Quantum Materials Database"}, "values": {"sites": {"Ru": {"isomer_shift_mm_per_s": 0.12, "quadrupole_coupling_mm_per_s": 0}}}, "ground_state": {"method": "r²SCAN", "program": "dft", "energy_above_hull_meV_per_atom": 10, "magnetic_order": "none"}, "notes_on_the_results": {"notes": ["By Löwdin's projections, Ru's d orbitals hold 7.62 electrons. These counts move charge from anions to cations, so they compare only between sites with like neighbours, and to about 0.03 electron.", "The remaining notes are on the crystal's structure and ground state.", "The crystal lies 10 meV per atom above another structure of this formula, one from OQMD in space group P4/mmm."]}, "run_times": {"this_property": ["r²SCAN single point with electric field gradients, 2 runs (4 atoms): 10 s (17×17×17 k-mesh) and 22 s (23×23×23 k-mesh) on 4 vCPUs (AMD EPYC).", "r²SCAN single point (4 atoms, 14×14×14 k-mesh): 7 s on 4 vCPUs (AMD EPYC).", "Together these used 2.6 vCPU-minutes."]}}